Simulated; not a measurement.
{"formula": "Sm2Cr2C3", "space_group": "C2/m", "property": "altermagnetism and spin splitting", "method": {"name": "r²SCAN", "program": "our DFT code", "known_error": "Its classing of a given order agreed with a second analysis for all 137 antiferromagnets in our tests, so it is as sure as the calculated order and structure."}, "notes": ["In the calculated order, spins are opposed in all of the Cr–Cr pairs at 2.63 Å and in none at 3.48 Å. The real crystal's pattern can be another.", "The class leaves out the moments of the 4f electrons that are held in the core, and so holds only while those have no order of their own.", "The remaining notes are on the crystal's structure and ground state.", "Sm is calculated as trivalent, with its 4f electrons held in the core, so their moment and levels are left out. Its PAW file is pslibrary's, regenerated with an added f projector that was set by agreement with VASP.", "r²SCAN puts the magnetic metals Cr, Fe and Co too low in energy beside many of their compounds, so one that has been made can seem unstable, most of all where that element is among its competing phases.", "r²SCAN can give a metal moments that are too large, or that the real one lacks, and can choose the wrong order."], "values": {"is_altermagnet_without_4f_moments": false, "largest_spin_moment_within_a_sphere_without_4f_moments_μB": 0.79}, "structure": {"cell": {"a": 10.396, "b": 3.475, "c": 5.672, "beta": 105.15}, "sites": [["Sm", "4i", 0.3973, 0, 0.6812], ["Cr", "4i", 0.1578, 0, 0.896], ["C", "2a", 0, 0, 0], ["C", "4i", 0.2929, 0, 0.2177]], "relaxed_in": "r²SCAN", "starting_structure": "a calculated one from the Materials Project"}, "ground_state": {"method": "r²SCAN", "program": "our DFT code", "energy_above_hull_meV_per_atom": 10, "magnetic_order_without_4f_moments": "antiferromagnetic"}, "notes_on_the_results": {"notes": ["It isn't an altermagnet, since a translation takes one spin's atoms to the other's, which makes the two spins' bands the same at every k-point. None of the orders that were searched is one."]}}